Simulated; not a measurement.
{"formula": "TlCaYCl6", "space_group": "P-31c", "property": "band gap", "method": {"name": "HSE06, without phonons or spin–orbit coupling, but for the values that name the coupling", "program": "dft", "known_error": "In our tests on ten halides of Tl or Pb, HSE06 without spin–orbit coupling missed the measured gap by 0.3 eV on average, either way."}, "notes": ["The change that spin–orbit coupling makes to the gap is from HSE06 made self-consistent with it.", "In our tests on five halides of Tl or Pb, HSE06's gap with the coupling was 0.4 to 1.0 eV narrower than the measured one."], "values": {"band_gap_eV": 5.32, "gap_type": "indirect", "valence_top_at": "Γ", "conduction_bottom_at": "M", "least_direct_gap_eV": 5.53, "least_direct_gap_at": "Γ", "band_gap_with_spin_orbit_eV": 5.06, "gap_type_with_spin_orbit": "indirect, but nearly direct", "least_direct_gap_with_spin_orbit_eV": 5.08}, "structure": {"cell": {"a": 7.049, "c": 13.016}, "sites": [["Tl", "2b", 0, 0, 0], ["Ca", "2c", "1/3", "2/3", 0.25], ["Y", "2d", "2/3", "1/3", 0.25], ["Cl", "12i", 0.0091, 0.3795, 0.6339]], "relaxed_in": "r²SCAN+rVV10", "starting_structure": "a calculated one from the Alexandria database"}, "ground_state": {"method": "r²SCAN+rVV10", "program": "dft", "energy_above_hull_meV_per_atom": 33, "band_gap_eV": 4.61, "band_gap_with_spin_orbit_eV": 4.4, "magnetic_order": "none"}, "run_times": {"this_property": ["HSE06 single point with band energies, 2 runs (18 atoms, 12 k-points): 18 s (bands at 1 k-point) and 28 s (bands at 4 k-points) on 16 vCPUs (AMD EPYC).", "HSE06+SOC single point with band energies (18 atoms, 12 k-points, bands at 1 k-point): 64 s on 32 vCPUs (AMD EPYC).", "Together these used 46 vCPU-minutes."]}}